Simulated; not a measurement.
{"series": "Cd on Ga in GaN", "what_changes": "the dopant's concentration, and with it the shape of its ordered array", "about": "These values are gathered from the members' own records, and the series may have further members that aren't given here. A pair of members is compared in the methods that have both. The methods disagree on it if two put it in opposite orders, each by more than any stated margin, and it's otherwise too close to tell if one is within that margin. Signs are counted likewise. A percentage is null where the mean size is within the margin. Agreement between methods doesn't show that they're right.", "quantities": [{"quantity": "the lattice's mean linear strain over the dopants' density, in Å³", "methods_and_checks": ["r²SCAN in VASP 6.6.1 (our patched build): the stress of an ordered supercell, relaxed at the undoped lattice, over the host's stiffness. Against measured lattices, for 17 dopants in Si, Ge, diamond, GaAs, GaSb and two oxides, the median error in the strain over the dopants' density was 0.25 Å³, or 9%, with every sign right, which passed our check. In those oxides, Nb's in SrTiO₃ was 1% too large, and Sn's in In₂O₃ 37% too small. It has no layered host."], "members": [{"member": "1.39% of the Ga sites (6.1×10²⁰ cm⁻³)", "note": "In TASK and LAK it has a moment. In r²SCAN, TASK and LAK its carriers are neither clearly free nor clearly bound. In r²SCAN, TASK and LAK a band edge isn't well defined.", "r²SCAN": 2.67}, {"member": "2.08% of the Ga sites (9.2×10²⁰ cm⁻³)", "note": "In TASK and LAK it has a moment. In r²SCAN, TASK and LAK it mixes so much with the band that its mass is rough.", "r²SCAN": 2.67}, {"member": "2.78% of the Ga sites (1.2×10²¹ cm⁻³)", "note": "In HSE06, r²SCAN, TASK and LAK it has a moment. In HSE06, r²SCAN, TASK and LAK its carriers are neither clearly free nor clearly bound. In HSE06, r²SCAN, TASK and LAK a band edge isn't well defined.", "r²SCAN": 2.66}, {"member": "6.25% of the Ga sites (2.7×10²¹ cm⁻³)", "note": "In HSE06, r²SCAN, TASK and LAK it has a moment. In HSE06, r²SCAN, TASK and LAK its carriers are neither clearly free nor clearly bound. In HSE06, r²SCAN, TASK and LAK a band edge isn't well defined.", "r²SCAN": 2.67}]}]}